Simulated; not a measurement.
{"formula": "Zr5Sn3", "space_group": "P6_3/mcm", "property": "surface energy and work function", "of": {"face": "(1 0 -1 1)", "terminations": ["2 Zr, with Sn at 0.64 Å beneath it as cut", "Sn, with Zr at 0.12 Å beneath it as cut"]}, "method": {"name": "r²SCAN on a slab", "program": "dft", "known_error": "In our r²SCAN tests, work functions were 0.2 eV too low on average and up to 0.7 (37 faces of 16 crystals), and five elements' mean surface energies within 21% of measurement; compounds' are untested."}, "notes": ["The surface stress is rough: in our test on one face of a metal, it went from 0.8 to 1.9 N/m with the mesh and the thickness.", "The cut breaks 22.5 Zr–Zr (2.90 to 3.67 Å), 21.3 Zr–Sn (2.92 to 3.14 Å) and 3.8 Sn–Sn (3.44 Å) bonds per nm², for the two new faces together.", "The slab's two sides differ, so its energy and stress are their means, and any pair of numbers is in the order of the terminations.", "The slab is bare and stoichiometric. A learned potential (PET-OMat) chose its cut and starting positions, from which r²SCAN relaxed it, with its middle held. A reconstruction may have been missed, and no other thickness was tried.", "The values leave out spin–orbit coupling."], "structure": {"cell": {"a": 8.521, "c": 5.795}, "sites": [["Zr", "4d", "1/3", "2/3", 0], ["Zr", "6g", 0.2484, 0, 0.25], ["Sn", "6g", 0.6089, 0, 0.25]], "relaxed_in": "r²SCAN", "starting_structure": "a calculated one from the Materials Project", "slab": {"atoms": 48, "thickness_A": 13.7, "surface_cell": {"a": 8.52, "b": 10.31, "gamma": 65.6}}}, "values": {"mean_surface_energy_J_per_m2": 1.72, "work_function_eV": [3.54, 3.73], "mean_tensile_surface_stress_averaged_over_directions_N_per_m": 1.5, "outer_atoms_move_out_from_slab_middle_A": [{"Zr": {"least": -0.76, "greatest": -0.34}}, {"Sn": -0.11}]}, "ground_state": {"method": "r²SCAN", "program": "dft", "energy_above_hull_meV_per_atom": 0, "magnetic_order": "none"}, "notes_on_the_results": {"notes": ["Another cut of this face gives 1.73 J/m²."]}, "run_times": {"this_property": ["The learned potential PET-OMat, first guess at the structure, which DFT may not use (16 atoms): 9 s on 4 vCPUs (AMD EPYC).", "The learned potential PET-OMat, screening and relaxations of candidate slabs, 3 runs (at most 112 atoms): from 44 s (1 face) to 3.5 min (11 faces) on 16 vCPUs (Intel Xeon), summing to 5.1 min.", "r²SCAN relaxation in a fixed cell, 5 runs (cell with vacuum): from 28 s (32 atoms, 25 k-points, 7 steps) to 4.0 min (48 atoms, 20 k-points, 6 steps) on 16 vCPUs, summing to 8.0 min.", "r²SCAN single point, 8 runs: from 17 s (16 atoms, 588 k-points) to 2.5 min (48 atoms, 42 k-points, cell with vacuum) on 16 vCPUs (AMD EPYC), summing to 7.2 min.", "Together these used 5.4 vCPU-hours.", "These runs were for 5 cuts of its faces together."]}}